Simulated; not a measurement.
{"what": "One Ar atom of 50 eV hits bare W(110), after adding 7.1 Cl per nm², along the normal, as an ion from a plasma would", "aimed_at": "a point 0.1 Å from the highest atom, which is Cl", "series": "Other records change one of the energy, the projectile, the angle, the aim and the surface.", "method": "Born–Oppenheimer dynamics on r²SCAN forces from plane-wave PAW DFT in VASP, at a cutoff of 400 eV, with the PAW files W_sv_GW, Cl_h and Ar_GW, the Γ point, Gaussian smearing of 0.2 eV and no dipole correction. Our script moved the atoms by velocity Verlet, with a varying time step. The slab was relaxed in r²SCAN, to forces of 0.04 eV/Å, and starts at rest, with no thermal or zero-point motion. The Ar arrives as a neutral atom with 50 eV far from the surface, and stands for an ion that has been neutralised on its way in. The atoms at the slab's back are on weak springs, with friction and a mass of at least 16 daltons, so that they take up the shock as a deep solid would. Atoms over 6.4 Å to the side of the first contact have a weaker friction, which takes up what would have spread sideways, unless the projectile has touched them or they're off their sites. Spin-polarised states are tried as atoms come loose, but only for H and for those with two or more unpaired electrons when free, and not always for fast ones, which can be taken out from 1 Å beyond a bond's length. If a trial's state is lower, and the atom or group that gains the moment is loose, that gets the difference back as motion, having been pulled back by too high a state. Otherwise the difference is lost. Whatever comes clear of the slab is taken out of the cell, and its energy is corrected for the rest of its way by calculating it and the slab apart. The run ends 60 fs after the last atom had 1 eV or was on its way out, or at a limit of time or steps. It goes on for up to 510 fs after the hardest collision while a halogen, or a projectile heavier than He, is driven in and most of the energy is potential, since it may then rebound. If a bond has changed, an atom other than H is over 2 Å from its place, or the slab has gained or lost an atom, it's then relaxed with its back held, which is a sudden quench.", "surface": "The slab was cut from the bulk crystal, with 5 atomic layers. The lowest 2 are held at the bulk's places. The modified layer is the lowest of 12,001 structures that a search on learned potentials tried, of which r²SCAN+rVV10 in our DFT code relaxed and ranked the best. It needn't be the form that a plasma leaves. For this impact it was repeated sideways, to 3 times the area. The cell is W₁₈₀Cl₁₈, over 254 Å², and 10.9 Å thick. Here only 36 atoms count as its back, and the rest are free. Before the impact, as judged by distance, 18 of the cell's 18 Cl atoms are already bonded to the host.", "known_errors": "This is one trajectory, and no yield or mean. The first collision changes smoothly with the aim and the energy, but what leaves and what damage stays can change wholly with a shift of a few tenths of an Å, as a real surface's vibrations would bring. The surface is undamaged, where one under a plasma is soon disordered. The electrons stay in their ground state, so an ion's neutralisation energy and any heating of the electrons are left out. Along the part of its path that lies no more than 1 Å outside the slab, Lindhard and Scharff's formula puts the projectile's loss to them at 0.2 eV (under 1% of its energy), which is only a rough guide for so slow an atom. The usual cells' sizes and frictions were tested with the learned potential NEP89 and a ZBL repulsion, on 780 impacts of Ar at 25 to 75 eV on 13 surfaces, against cells of about 800 to 1,500 atoms, which for the amorphous ones were wider but no deeper. The projectile's fate was the same in 97%, and the energy that it kept differed by a mean 0.4% of the impact's. Where either cell lost an atom off its top, both lost as many in about 70%. The counts of broken bonds differed by 28% of their mean. This sort of impact hasn't been checked against measurements.", "depths": "Depths count down from the host's top, which is the highest atom of its own elements in the slab at rest, outside any loose molecule, and are negative above that. Bonds are judged by distance.", "first_atoms_near_the_line_of_flight_in_r²SCAN": [{"atom": "Cl", "depth_Å": -1.94, "off_the_line_by_Å": 0.08, "bonded_to": "3 W", "its_shortest_bond_Å": 2.46, "Bader_charge_e": -0.6}, {"atom": "W", "depth_Å": 0.14, "off_the_line_by_Å": 1.3, "bonded_to": "10 W and 1 Cl", "its_shortest_bond_Å": 2.46, "Bader_charge_e": 0.22}, {"atom": "W", "depth_Å": 0.02, "off_the_line_by_Å": 1.75, "bonded_to": "10 W and 2 Cl", "its_shortest_bond_Å": 2.58, "Bader_charge_e": 0.3}, {"atom": "W", "depth_Å": 0.02, "off_the_line_by_Å": 1.9, "bonded_to": "10 W and 2 Cl", "its_shortest_bond_Å": 2.57, "Bader_charge_e": 0.3}], "the_trajectory_in_r²SCAN": {"fs": 608, "steps": 199, "the_projectile's_greatest_depth_Å": -2.68, "its_closest_approaches_Å": {"Cl": 1.35, "W": 3.18}, "what_came_clear": [{"what": "Cl", "through": "the top", "clear_after_fs": 136, "from_depths_Å": [-1.9], "kinetic_energy_far_away_eV": 3.04, "degrees_from_the_normal": 29, "cost_of_the_rest_of_its_way_when_taken_out_eV": 0.92}, {"what": "Ar", "through": "the top", "clear_after_fs": 202, "kinetic_energy_far_away_eV": 3.62, "degrees_from_the_normal": 42, "turned_by_degrees": 138, "cost_of_the_rest_of_its_way_when_taken_out_eV": 0.01}], "greatest_kinetic_energy_of_one_of_the_slab's_atoms_eV": {"W": {"in_the_trajectory": 10.96, "from_a_head-on_collision_of_two_free_atoms": 29.33}, "Cl": {"in_the_trajectory": 33.48, "from_a_head-on_collision_of_two_free_atoms": 49.82}}, "where_the_energy_is_at_the_end_eV": {"the_motion_of_all_that_left": 6.66, "the_motion_of_all_that_stayed": 9.79, "potential_energy": 16.45, "taken_up_by_friction": 17.18, "lost_by_the_total's_error": -0.08}, "some_steps": {"columns": ["fs", "the projectile's depth, Å", "its kinetic energy, eV", "its nearest atom, Å", "the slab's kinetic energy, eV", "the potential energy, eV"], "rows": [[0.8, -5.61, 50.0, "Cl 3.67", 0.0, -0.01], [5.0, -4.96, 49.88, "Cl 3.02", 0.0, 0.09], [9.2, -4.31, 48.74, "Cl 2.38", 0.01, 1.22], [13.5, -3.67, 41.46, "Cl 1.76", 0.42, 8.07], [18.8, -3.05, 14.51, "Cl 1.35", 11.02, 24.64], [20.1, -2.95, 8.24, "Cl 1.37", 18.3, 23.53], [60.4, -2.69, 0.24, "Cl 3.16", 35.66, 14.18], [93.3, -2.99, 2.98, "Cl 2.44", 22.36, 24.69], [125.1, -3.73, 3.53, "Cl 2.76", 16.84, 29.3], [142.4, -4.2, 3.49, "Cl 2.87", 11.29, 31.22], [158.2, -4.67, 3.57, "Cl 3.13", 10.46, 31.12], [189.4, -5.64, 3.63, "Cl 3.79", 11.46, 28.02], [232.6, null, null, null, 17.16, 20.82], [594.2, null, null, null, 10.99, 15.57]]}}, "the_hardest_collision": {"about": "The step with the greatest force on the projectile, before anything had left. Its potential energy counts from the slab at rest and the projectile far away, and is a single point in each method on r²SCAN's structures. ", "fs": 18.8, "depth_Å": -3.05, "nearest_atom": "Cl", "distance_Å": 1.35, "r²SCAN_force_eV_per_Å": 71.5, "the_projectile's_kinetic_energy_eV": 14.51, "potential_energy_eV": {"r²SCAN": 24.64, "r²SCAN+rVV10": 24.45, "PBEsol": 23.61, "RPBE": 24.86}, "the_methods'_spread": "1.25 eV, which is 2% of the impact's energy", "potential_energy_in_tests_eV": {"r²SCAN with a cutoff of 600 eV": 24.47}}, "afterwards": {"about": "The slab was relaxed in r²SCAN to forces of 0.05 eV/Å, which can leave a few tenths of an eV of strain. The lasting energy is that of this slab, and of each atom or group that was taken out, relaxed and at rest, over the untouched slab's and the free projectile's. The other methods' are single points on r²SCAN's structures. One k-point couples the damage to its periodic images, so each method's value includes +0.17 eV, by which a shifted 2×2 mesh changes r²SCAN's on the same structures.", "lasting_energy_eV (negative is downhill)": {"r²SCAN": 4.11, "r²SCAN+rVV10": 4.36, "PBEsol": 4.46, "RPBE": 3.43}, "methods_on_its_sign": "they agree", "starting_places_with_no_like_atom_within_1_Å": "3 Cl", "the_furthest_moves_of_over_1_Å": ["Cl from -3.62 0.27 1.89 to 0.14 -0.89 2.37", "Cl from -1.98 4.02 1.94 to -3.01 2.54 1.85", "Cl from 1.92 2.90 1.89 to 2.51 1.65 1.86"]}, "starting_structure": {"about": "36 atoms at and beneath the first contact, relaxed in r²SCAN. All places are in Cartesian Å, with x and y from the aim, and z from the host's top. The line of flight crosses x = y = 0 at z = 1.93.", "cell": [[-5.719, 12.132, 0.0], [-15.251, -12.132, 0.0], [0.0, 0.0, 24.9]], "atoms": ["Cl -1.98 4.02 1.94", "Cl -0.07 -0.03 1.94", "Cl 1.83 -4.07 1.94", "Cl 1.92 2.90 1.89", "Cl 3.82 -1.14 1.90", "Cl -3.62 0.27 1.89", "Cl -1.71 -3.78 1.89", "W 3.83 2.76 0.00", "W -4.75 -1.28 0.00", "W 0.91 1.50 -0.02", "W -1.90 0.18 -0.02", "W 2.81 -2.55 -0.02", "W 0.01 -3.86 -0.02", "W -2.42 -2.52 -0.10", "W -4.32 1.52 -0.10", "W 3.32 0.19 -0.12", "W 1.41 4.23 -0.11", "W 0.47 -1.21 -0.14", "W -1.44 2.83 -0.14", "W 4.75 0.83 -2.22", "W -3.83 -3.21 -2.22", "W -0.98 -1.86 -2.23", "W -3.35 -0.51 -2.23", "W -2.88 2.19 -2.23", "W -1.45 -4.55 -2.24", "W 1.89 -0.51 -2.24", "W 2.37 2.19 -2.24", "W -0.02 3.54 -2.24", "W 4.27 -1.86 -2.24", "W -0.49 0.84 -2.28", "W 1.41 -3.21 -2.28", "W 0.93 1.52 -4.47", "W -1.93 0.17 -4.47", "W 3.31 0.17 -4.49", "W 0.45 -1.17 -4.50", "W -1.46 2.87 -4.50"]}, "run_times": ["r²SCAN relaxation in VASP (198 atoms): 14,165 s on 60 vCPUs (AMD EPYC).", "single points of a free atom or molecule in VASP, in several spin states (r²SCAN), 3 runs (1 atoms): 28 to 34 s each on 16 vCPUs (AMD EPYC, Intel Xeon).", "a leg of a r²SCAN trajectory in VASP, 9 runs (199 atoms): 6,733 to 13,880 s each on 60 vCPUs (Intel Xeon).", "single points in VASP (r²SCAN, r²SCAN+rVV10, PBEsol, RPBE), 3 runs (197 to 199 atoms): 3,368 to 5,211 s each on 60 vCPUs (AMD EPYC, Intel Xeon).", "single points of a free atom or molecule in VASP, in several spin states (r²SCAN, r²SCAN+rVV10, PBEsol, RPBE), 2 runs (1 atoms): 54 to 68 s each on 16 vCPUs (AMD EPYC).", "r²SCAN relaxation in VASP, after an impact (197 atoms): 9,912 s on 60 vCPUs (AMD EPYC).", "single point in VASP (r²SCAN), 4 runs (197 to 199 atoms): 4,011 to 7,985 s each on 60 vCPUs (AMD EPYC, Intel Xeon).", "r²SCAN single point in VASP, with Bader's charges by critic2 (198 atoms): 3,176 s on 60 vCPUs (AMD EPYC)."]}